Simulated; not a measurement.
{"formula": "Ag2ZnO4", "space_group": "I4_1/a", "property": "point defect", "of": {"defect": "Ag vacancy"}, "method": {"name": "r²SCAN supercell at one k-point, searched from several starting structures in PBEsol, corrected for its size, and set against HSE06's band edges", "program": "VASP 6.6.1, with our DFT code for the band edges and the permittivity, and pydefect 0.10.1 for the correction"}, "notes": ["At a charge of −1 or above, the vacancy's holes can bond the anions around it in many ways. So further starting structures brought those anions together, or moved one towards the empty site. The most promising new structures, if any, were also relaxed in r²SCAN, and count where it finds them clearly lower. A still lower one isn't ruled out.", "Only the nearest neighbours are listed, so longer bonds may be left out.", "The remaining notes are on the crystal's structure and ground state.", "The gap of an oxide of Zn, Cd, In or tetravalent Sn in r²SCAN is often half the real one."], "caution": "Some of these results are doubtful; see the notes after them.", "values": {"stable_charges": null, "transition_levels": null, "formation_energy_with_fermi_level_at_valence_band_top_eV": null, "formation_energy_with_fermi_level_in_mid_gap_eV": null}, "structure": {"origin_choice": 2, "cell": {"a": 5.584, "c": 10.382}, "sites": [["Ag", "8c", 0, 0, 0], ["Zn", "4b", 0, 0.25, 0.625], ["O", "16f", 0.1885, 0.0622, 0.8381]], "relaxed_in": "r²SCAN", "starting_structure": "a guess, made by putting other elements into a structure that a learned potential had relaxed, and scaling its cell"}, "ground_state": {"method": "r²SCAN", "program": "our DFT code", "energy_above_hull_meV_per_atom": 115, "magnetic_order": "none"}, "notes_on_the_results": {"notes": ["By its imaginary polar vibration the perfect crystal would distort at 0 K, and these numbers are for the undistorted form.", "Charges from +3 to −3 were calculated, in a supercell of 70 atoms whose images lie 10.2 Å apart. There, at one mean-value k-point, away from Γ, VASP relaxed 48 defect structures with PBEsol, and then, with r²SCAN, the best at each charge that the defect held. A relaxation stops, often at its first step in the second functional, once it is predicted to gain under 4 meV more in the first or 8 meV in the second, and that gain is counted. One that runs out of steps may have up to 50 meV left. The size correction (after Kumagai and Oba) uses a static permittivity taken as 14 to 140 by axis. In our DFT code's perturbation theory with r²SCAN a polar vibration is imaginary, at 34i cm⁻¹, so the crystal has no static permittivity of its own, and that vibration is taken as real and very soft.", "The band edges are HSE06's, by our DFT code, 2.2 eV apart. Aligned by the mean electrostatic potential, HSE06's valence-band top lies 0.92 eV below r²SCAN's, and its conduction-band bottom 0.24 eV above r²SCAN's, whose gap is 1.03 eV with the supercell's settings. Unless it is said below, a deep level stays put while those edges move, so its depth changes by that edge's shift.", "The defect's levels aren't settled, since the perfect crystal itself gains by the distortion that the defect sets off.", "What follows is what came out all the same, and none of it is settled. Started from the distortion around one of the defect's states, the perfect supercell falls by 0.12 eV in PBEsol, and each state's energy may hold a gain of that kind. As the Fermi level rises through the gap, the defect's charge goes from +2 to 0, then −1, then −3. (+2/0) lies 0.89 eV above the valence-band top and 1.29 eV below the conduction-band bottom. It takes more than one electron at once (negative U), and there the charge +1 lies 0.14 eV higher. (0/−1) lies 1.34 eV above the valence-band top and 0.84 eV below the conduction-band bottom. (−1/−3) lies 1.86 eV above the valence-band top and 0.33 eV below the conduction-band bottom. It takes more than one electron at once (negative U), and there the charge −2 lies 0.19 eV higher. At a charge of +2 the hole has a wide orbital made of the band's own states, so that hole's energy is counted from the valence-band top, and moves with it from r²SCAN to HSE06. But one of the defect's orbitals is on the border between those that move with their band edge and those that don't, which leaves its donor level and its deepest level unsettled.", "At a charge of −3, its 4 nearest O (at first 2.01 Å away) move about 0.15 Å outwards. At a charge of −1, one O atom nearby moves 1.2 Å towards the site, and then has 1 O at 1.40 Å. At a charge of 0, with one unpaired electron and 72% of the atoms' spin on two O, one O atom nearby moves 1.1 Å towards the site, and then has 1 O at 1.34 Å, while one other O atom moves 0.6 Å towards the site. At a charge of +2, with one unpaired electron and 68% of the atoms' spin on two Ag and two O, one O atom nearby moves 1.4 Å towards the site, and then has 1 O at 1.34 Å, while one other O atom moves 1.4 Å towards the site, and 4 atoms have between them formed 2 O–O bonds of 1.34 Å.", "At a charge of +3 it can rearrange, but the best such structure that was found misses being stable by 0.36 eV where it comes nearest: its 4 nearest O (at first 2.01 Å away) move about 0.7 Å inwards, and 4 atoms have between them formed 2 O–O bonds of 1.31 Å.", "Formation energy, not settled: 1.70 eV with the Fermi level in mid-gap (−0.08 eV at the valence-band top and 0.21 eV at the conduction-band bottom), with a chemical potential, counted from the element at 0 K, of −0.31 eV for Ag, in equilibrium with solid AgO from the Materials Project. By these energies the crystal can't form from O₂ at 1000 K and 1 bar (−1.10 eV for O), so, of the growths that its competing phases allow, the one that needs the least of that gas is taken, whether or not it is the best. Where the energy is below zero, the defect would form until it had moved the Fermi level. These energies put the crystal 111 meV per atom above its competing phases of other formulas, so it is taken as level with them, which narrows the chemical potentials' range or fixes them.", "At a charge of +2 the defect can capture an electron from the conduction-band bottom, which frees 1.15 eV. Its luminescence isn't settled, since with the atoms held the charge of +1 came out below its relaxed state, so these numbers are only for information. The relaxation is −0.50 eV within the cell, and −0.39 eV with the correction for its size, which would put the emission's peak at 1.53 eV. This capture is at the level (+2/+1), 1.03 eV above the valence-band top and 1.15 eV below the conduction-band bottom. That isn't among the levels above, since the state at a charge of +1 misses being stable by 0.14 eV where it comes nearest. In that state, one O atom nearby moves 1.1 Å towards the site, and then has 1 O at 1.35 Å, while one other O atom moves 0.6 Å towards the site."], "on_the_method": {"known_error": "This sort of defect wasn't checked systematically, but donors' levels deeper than 0.1 eV were 0.4 eV from measured ones on average, and anion vacancies' 0.6 eV; formation energies were 0.5 eV off for Schottky and Frenkel pairs, nearly all in halides, and a like calculation of neutral oxygen vacancies was 0.8 eV off."}}, "run_times": {"this_property": ["Our DFT code, r²SCAN single point (14 atoms, 4×4×4 k-mesh): 7 s on 4 vCPUs (AMD EPYC).", "Our DFT code, HSE06 single point with band energies (14 atoms, 5×5×5 k-mesh, bands at 3 k-points): 66 s on 16 vCPUs (AMD EPYC).", "Our DFT code, r²SCAN single point with band energies (14 atoms, 128 k-points, bands at 4 k-points): 10 s on 4 vCPUs (AMD EPYC).", "Our DFT code, r²SCAN DFPT Γ-point phonons, permittivity and Born charges with their ground state (14 atoms, 128 k-points, further k-points of its own for the field's response): 42 s on 16 vCPUs (AMD EPYC).", "Our DFT code, r²SCAN DFPT Γ-point phonons with their ground state (14 atoms, 600 k-points): 2.2 min on 16 vCPUs (AMD EPYC).", "pydefect, finite-size charge corrections, 63 runs: 2 to 8 s each on 4 vCPUs, summing to 3.3 min.", "Its runs, timed or not, include those on the perfect crystal, and any on an element, but not those behind its hull of competing phases."]}}